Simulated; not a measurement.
{"formula": "Ca5Sb3Br", "space_group": "P6_3/mcm", "property": "relaxed structure and formation energy", "method": {"name": "r²SCAN+rVV10", "program": "dft"}, "notes": ["A learned potential took the relaxation's first steps, and DFT finished it. No distortion of lower symmetry was looked for, except any that an order of spins or orbitals brings, so the crystal may be unstable against one.", "The values with spin–orbit coupling rest on a further run, with no atom moved. All the others leave it out.", "The hull is built from a list of measured and predicted phases of these elements, in the same method. Most of those were relaxed by a learned potential and then loosely by DFT, which in a few left the potential's cell as it was.", "A label such as Ca1 counts that element's sites, in the structure's order.", "The formation energy is relative to fcc Ca, rhombohedral Sb and solid Br₂.", "Our list of phases has no other structure of this formula, so none was compared."], "caution": "Some of these results are doubtful; see the notes after them.", "values": {"formation_energy_eV_per_atom": -1.445, "energy_above_hull_meV_per_atom": 0, "cohesive_energy_eV_per_atom": 3.77, "band_gap_eV": 0.17, "gap_is_direct": true, "least_direct_gap_eV": 0.17, "density_g_per_cm3": 4.17, "volume_Å3_per_atom": 28.53, "magnetic_order": "none", "formation_energy_with_spin_orbit_eV_per_atom": -1.444, "band_gap_with_spin_orbit_eV": 0.14, "least_direct_gap_with_spin_orbit_eV": 0.14, "dimensions_of_bonding": 3, "is_polar": false, "nearest_neighbours_Å": {"Ca–Br": 2.99, "Ca–Sb": 3.15}, "neighbours": {"Ca1": "6 Sb at 3.33 Å and 8 Ca (2 at 3.56 and 6 at 3.85 Å)", "Ca2": "2 Br at 2.99 Å, 5 Sb (3 at 3.15 and 2 at 3.75 Å) and 4 Ca at 3.85 Å", "Sb": "9 Ca (3 at 3.15, 4 at 3.33 and 2 at 3.75 Å)", "Br": "6 Ca at 2.99 Å [BrCa₆ octahedron]"}, "lowest_mixture_of_other_formulas": [{"formula": "Ca8Sb5Br", "space_group": "I-4", "share_of_atoms": 0.889, "formation_energy_eV_per_atom": -1.358, "structure_is_by_analogy": true}, {"formula": "Ca3SbBr3", "space_group": "Pm-3m", "share_of_atoms": 0.111, "formation_energy_eV_per_atom": -1.939, "structure_is_by_analogy": true}], "energy_above_that_mixture_meV_per_atom": -23}, "structure": {"cell": {"a": 9.121, "c": 7.128}, "sites": [["Ca", "4d", "1/3", "2/3", 0], ["Ca", "6g", 0.2627, 0, 0.25], ["Sb", "6g", 0.6086, 0, 0.25], ["Br", "2b", 0, 0, 0]], "relaxed_in": "r²SCAN+rVV10", "before_relaxation": {"source": "a guess, made by putting other elements into another crystal's structure, and relaxing or resizing it with learned potentials", "space_group": "P6_3/mcm", "cell": {"a": 9.143, "c": 7.205}, "sites": [["Ca", "4d", "1/3", "2/3", 0], ["Ca", "6g", 0.2625, 0, 0.25], ["Sb", "6g", 0.6085, 0, 0.25], ["Br", "2b", 0, 0, 0]]}}, "notes_on_the_results": {"notes": ["With a gap as narrow as this crystal's, r²SCAN+rVV10 can put the wrong valley lowest, as it does in Ge.", "The relaxed crystal is itself among the listed phases, one built by analogy with a form of La₅Sb₃Br.", "No moments survive from a start with parallel spins.", "The band gap is direct, at Γ.", "Spin–orbit coupling changes the gap by at most a third, and on average narrows the direct gaps by under a third of the least one, so the bands are taken not to be inverted by it.", "In r²SCAN+rVV10, a gap as narrow as this crystal's is often half the real one, or less."], "on_the_method": {"known_error": "On compounds with a large volume per atom in our tests, it missed measured formation enthalpies by 0.06 eV per atom and volumes by 1.7% on average. Its competing phases and elements may have used any of our builds. Put on one zero, their energies agreed within 0.13 meV per atom in nine of ten, but about one magnetic run in fifty ended in another state."}}, "run_times": {"relaxation_and_ground_state": ["The learned potential PET-MAD, first guess at the structure, which DFT may not use (18 atoms): 10 s on 4 vCPUs (AMD EPYC).", "r²SCAN+rVV10 single point, 5 runs (18 atoms): from 10 s (36 k-points, light settings) to 50 s (36 k-points, spin-polarised) on 4 vCPUs (Intel Xeon), summing to 2.2 min.", "r²SCAN+rVV10 relaxation (18 atoms, 4×4×4 k-mesh, 5 steps): 9 s on 16 vCPUs (AMD EPYC).", "r²SCAN+rVV10 single point with band energies (18 atoms, 80 k-points, bands at 35 k-points): 17 s on 16 vCPUs (Intel Xeon).", "r²SCAN+rVV10 single point with band energies (18 atoms, 80 k-points, bands at 3 k-points): 28 s on 4 vCPUs (Intel Xeon).", "r²SCAN+rVV10+SOC single point with band energies, 2 runs (18 atoms, 36 k-points): 25 s (with a search for the band edges over many further k-points) and 30 s (bands at 8 k-points) on 16 vCPUs (Intel Xeon).", "Together these used 33 vCPU-minutes."]}}